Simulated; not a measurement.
{"formula": "SrAg6F8", "space_group": "R-3", "property": "Seebeck coefficient against doping and temperature", "of": {"carriers": "electrons"}, "method": {"name": "Boltzmann equation at a constant relaxation time, on HSE06's bands with spin–orbit coupling, as our own script fitted them to its levels and r²SCAN's", "program": "The DFT code and BoltzTraP2 26.3.1", "known_error": "In our only tests with gaps over 1 eV in r²SCAN, on three oxides and TiCoSb, whose gaps reach 2.2 eV, it fell short of all 14 measured coefficients, typically by a third."}, "notes": ["BoltzTraP2 interpolated the bands from 75 k-points that symmetry leaves distinct, and misses further points near the edges by about 1 meV.", "Each mass is that of one parabolic band with as many electrons and the same conductivity or Seebeck coefficient.", "The values without an axis are for grains of all orientations side by side.", "While one sign of carrier conducts, the coefficient depends on how the relaxation time changes with energy, and not on its length. The second set of values has scattering in proportion to the density of states, which in doped crystals missed measurements by more, nearly always falling short, and sometimes had the wrong sign.", "The highest power factor is sought among the dopings of 10¹⁷ to 10²¹ per cm³ that give the coefficient the carriers' own sign, and leave the Fermi level within 0.5 eV of the gap.", "Doping only moves the Fermi level in the static crystal's bands, which is crude at 10²¹ per cm³. Phonon drag and polarons are left out, and whether the crystal can be so doped or so heated isn't calculated.", "The remaining notes are on the crystal's structure and ground state.", "r²SCAN puts Cu's and Ag's filled d levels too high, so such a compound's gap is typically 1 to 2 eV too narrow, and can close."], "caution": "Some of these results are doubtful; see the notes after them.", "values": {"net_doping_per_cm3": [1e+18, 1e+19, 1e+20, 1e+21], "seebeck_coefficient_microvolt_per_K": {"300 K": [-434, -241, -85, null], "600 K": [-525, -328, -148, null], "900 K": [-578, -381, -193, -59]}, "seebeck_coefficient_with_scattering_by_density_of_states_microvolt_per_K": {"300 K": [-384, -196, -56, null], "600 K": [-475, -280, -107, null], "900 K": [-527, -330, -146, -25]}, "seebeck_coefficient_by_axis_microvolt_per_K": {"a": {"300 K": [-434, -241, -85, null], "600 K": [-525, -328, -148, null], "900 K": [-579, -381, -193, -59]}, "c": {"300 K": [-434, -241, -85, null], "600 K": [-524, -328, -148, null], "900 K": [-578, -380, -192, -58]}}, "conductivity_over_relaxation_time_1e18_per_ohm_m_s": {"300 K": [0.044, 0.44, 4.2, null], "600 K": [0.042, 0.42, 4.1, null], "900 K": [0.041, 0.41, 4.0, 33]}, "conductivity_over_relaxation_time_by_axis_1e18_per_ohm_m_s": {"a": {"300 K": [0.044, 0.44, 4.2, null], "600 K": [0.043, 0.43, 4.1, null], "900 K": [0.041, 0.41, 4.0, 34]}, "c": {"300 K": [0.043, 0.43, 4.1, null], "600 K": [0.042, 0.41, 4.0, null], "900 K": [0.04, 0.4, 3.9, 32]}}, "fermi_level_above_the_conduction_band_bottom_eV": {"300 K": [-0.06, 0.0, 0.12, null], "600 K": [-0.19, -0.06, 0.1, null], "900 K": [-0.33, -0.15, 0.07, 0.49]}, "conductivity_mass_in_electron_masses": {"300 K": [0.64, 0.65, 0.67, null], "600 K": [0.67, 0.67, 0.69, null], "900 K": [0.69, 0.69, 0.71, 0.84]}, "seebeck_mass_in_electron_masses": {"300 K": [0.63, 0.63, 0.64, null], "600 K": [0.64, 0.64, 0.64, null], "900 K": [0.64, 0.64, 0.65, 0.66]}, "highest_power_factor_over_relaxation_time_1e10_W_per_m_K2_s": {"300 K": 3.3, "600 K": 9.0, "900 K": 16}, "doping_at_that_power_factor_per_cm3": {"300 K": 4e+19, "600 K": 1e+20, "900 K": 2e+20}, "seebeck_coefficient_at_that_power_factor_microvolt_per_K": {"300 K": -133, "600 K": -133, "900 K": -136}, "gap_of_these_bands_eV": 2.39}, "structure": {"cell": {"a": 9.522, "c": 8.954}, "sites": [["Ag", "18f", 0.0041, 0.2192, 0.3805], ["Sr", "3a", 0, 0, 0], ["F", "6c", 0, 0, 0.2815], ["F", "18f", 0.0446, 0.7811, 0.101]], "relaxed_in": "r²SCAN", "starting_structure": "a calculated one from the Alexandria database"}, "ground_state": {"method": "r²SCAN", "program": "dft", "energy_above_hull_meV_per_atom": 58, "magnetic_order": "none"}, "notes_on_the_results": {"notes": ["The bands are r²SCAN's, corrected by a fit to HSE06's own levels at 36 k-points. Near the edges the fit misses a point that is left out of it by about 2 meV, on average.", "The bands have a gap of 2.39 eV, against a gap of 1.12 eV in r²SCAN with spin–orbit coupling.", "Within 0.3 eV of their bottom, the conduction bands have minima at Γ (one valley).", "A null Seebeck coefficient at one doping is where the Fermi level would lie over 0.5 eV beyond the gap, which wasn't calculated."]}, "run_times": {"this_property": ["r²SCAN+SOC single point with band energies, 4 runs (15 atoms, 54 k-points): from 9 s (bands at 15 k-points) to 35 s (bands at 68 k-points) on 16 vCPUs, summing to 70 s.", "Gaussian-process model of a hybrid's correction to the bands, 3 runs: 1 to 2 s each on 4 vCPUs (Intel Xeon), summing to 4 s.", "HSE06+SOC single point with band energies, 4 runs (15 atoms, 3×3×3 k-mesh, light settings): from 65 s to 2.2 min (both of those: bands at 9 k-points) on 32 vCPUs, summing to 7.3 min.", "BoltzTraP2, band interpolation and Boltzmann transport (15 atoms, 16 bands, 75 irreducible k-points): 6 s on 4 vCPUs (Intel Xeon).", "BoltzTraP2, band interpolation and search for valleys (15 atoms, 16 bands, 75 irreducible k-points): 2 s on 4 vCPUs (Intel Xeon).", "Together these used 4.2 vCPU-hours."]}}